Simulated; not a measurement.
{"series": "Core levels of the products of the adsorption of the hydrides of C, N, O and F on bare cubic TaN(100), distorted", "what_changes": "the element", "about": "These values are gathered from the members' own records, and the series may have further members that aren't given here. A pair of members is compared in the methods that have both. The methods disagree on it if two put it in opposite orders, each by more than any stated margin, and it's otherwise too close to tell if one is within that margin. Signs are counted likewise. A percentage is null where the mean size is within the margin. Agreement between methods doesn't show that they're right.", "quantities": [{"quantity": "shift of the named atom's line from the free molecule's, in eV", "methods_and_checks": ["Plane-wave PAW DFT in VASP 6.6.1, as the difference of total energies with and without a core hole, corrected on a surface for the hole's periodic images. Each functional takes the same structure, which r²SCAN+rVV10 in our DFT code relaxed, mostly from a learned potential's proposal. Each element's binding energies are tied to one measured line, so the functionals' agreement on their size shows little, and it's their changes between members that test them. The runs have a frozen core, and on our test molecules r²SCAN's 2p shifts of Al, Si, P and S were on average 6 to 7% larger than all-electron PySCF's, by up to 0.6 eV, and some metals' were off by as large a share or more. A small shift whose initial- and final-state parts nearly cancel can be off by a larger one. A member with unlike atoms of an element gives the sort that its note names. Unless the quantity names an element, that atom can be of another element from one member to the next, as the one that binds comes first. Outside metals each face has its own zero, its vacuum level, so a change of binding energy between faces includes that of their potentials, and spectra wouldn't show it as it stands. Members can differ in their site and coverage, and their own records have the known errors."], "members": [{"member": "H2O", "note": "1s of O in OH, bonded to H, and to Ta of the surface; counted from free H2O's O bonded to 2 H; its own record has a doubt; its sort is unchecked against measurements. Here the slab is probably too thin or too distorted, so Ta's lines may be off by 0.8 eV, which can be most of a shift, and others are less sure.", "r²SCAN": -5.07, "RPBE": -5.25, "PBEsol": -4.91}, {"member": "HF", "note": "1s of F, bonded to Ta of the surface; counted from free HF's F bonded to H; its own record has a doubt; its sort is unchecked against measurements. Here the slab is probably too thin or too distorted, so Ta's lines may be off by 0.8 eV, which can be most of a shift, and others are less sure.", "r²SCAN": -6.74, "RPBE": -6.87, "PBEsol": -6.55}], "agreement": {"margin": 0.1, "all methods": {"on_each_member's_sign": {"agree": 2, "disagree": 0}, "on_each_pair's_order": {"agree": 1, "disagree": 0}}, "RPBE against r²SCAN": {"on_each_member's_sign": {"agree": 2, "disagree": 0}, "on_each_pair's_order": {"agree": 1, "disagree": 0}, "mean_difference": -0.155, "mean_absolute_difference_as_percent_of_the_mean_size": 2.6, "mean_absolute_difference_in_changes_between_members_as_percent_of_their_mean_size": 3.0}, "PBEsol against r²SCAN": {"on_each_member's_sign": {"agree": 2, "disagree": 0}, "on_each_pair's_order": {"agree": 1, "disagree": 0}, "mean_difference": 0.175, "mean_absolute_difference_as_percent_of_the_mean_size": 3.0, "mean_absolute_difference_in_changes_between_members_as_percent_of_their_mean_size": 1.8}}}, {"quantity": "shift from the substrate's own line, of a surface atom that the species has changed, in eV", "methods_and_checks": ["Plane-wave PAW DFT in VASP 6.6.1, as the difference of total energies with and without a core hole, corrected on a surface for the hole's periodic images. Each functional takes the same structure, which r²SCAN+rVV10 in our DFT code relaxed, mostly from a learned potential's proposal. Each element's binding energies are tied to one measured line, so the functionals' agreement on their size shows little, and it's their changes between members that test them. The runs have a frozen core, and on our test molecules r²SCAN's 2p shifts of Al, Si, P and S were on average 6 to 7% larger than all-electron PySCF's, by up to 0.6 eV, and some metals' were off by as large a share or more. A small shift whose initial- and final-state parts nearly cancel can be off by a larger one. A member with unlike atoms of an element gives the sort that its note names. Unless the quantity names an element, that atom can be of another element from one member to the next, as the one that binds comes first. Outside metals each face has its own zero, its vacuum level, so a change of binding energy between faces includes that of their potentials, and spectra wouldn't show it as it stands. Members can differ in their site and coverage, and their own records have the known errors."], "members": [{"member": "H2O", "note": "4f7/2 of surface Ta bonded to 5 N, and to O of the species; its own record has a doubt; its sort is unchecked against measurements. Here the slab is probably too thin or too distorted, so Ta's lines may be off by 0.8 eV, which can be most of a shift, and others are less sure.", "r²SCAN": 0.45, "RPBE": 0.36, "PBEsol": 0.34}, {"member": "HF", "note": "4f7/2 of surface Ta bonded to 5 N, and to F of the species; its own record has a doubt; its sort is unchecked against measurements. Here the slab is probably too thin or too distorted, so Ta's lines may be off by 0.8 eV, which can be most of a shift, and others are less sure.", "r²SCAN": 0.33, "RPBE": 0.25, "PBEsol": 0.22}], "agreement": {"margin": 0.1, "all methods": {"on_each_member's_sign": {"agree": 2, "disagree": 0}, "on_each_pair's_order": {"agree": 1, "disagree": 0}}, "RPBE against r²SCAN": {"on_each_member's_sign": {"agree": 2, "disagree": 0}, "on_each_pair's_order": {"agree": 1, "disagree": 0}, "mean_difference": -0.085, "mean_absolute_difference_as_percent_of_the_mean_size": 21.8, "mean_absolute_difference_in_changes_between_members_as_percent_of_their_mean_size": 8.3}, "PBEsol against r²SCAN": {"on_each_member's_sign": {"agree": 2, "disagree": 0}, "on_each_pair's_order": {"agree": 1, "disagree": 0}, "mean_difference": -0.11, "mean_absolute_difference_as_percent_of_the_mean_size": 28.2, "mean_absolute_difference_in_changes_between_members_as_percent_of_their_mean_size": 0.0}}}]}